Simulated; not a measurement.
{"formula": "BaCaMgAsP", "space_group": "Cmc2_1", "property": "point defect", "of": {"defect": "P vacancy"}, "method": {"name": "r²SCAN+rVV10 supercell at one k-point, searched from several starting structures in PBEsol, corrected for its size, and set against HSE06's band edges", "program": "VASP 6.6.1, with our DFT code for the band edges and the permittivity, and pydefect 0.10.1 for the correction", "known_error": "Seven anion vacancies' levels were 0.6 eV from measured ones on average; formation energies were 0.5 eV off for Schottky and Frenkel pairs, nearly all in halides, and a like calculation of neutral oxygen vacancies was 0.8 eV off."}, "notes": ["Charges from +3 to +1 were calculated, in a supercell of 50 atoms whose images lie 11.3 Å apart. There, at one mean-value k-point, away from Γ, VASP relaxed six defect structures with PBEsol, and then, with r²SCAN+rVV10, the best at each charge that the defect held. A relaxation stops, often at its first step in the second functional, once it is predicted to gain under 4 meV more in the first or 8 meV in the second, and that gain is counted. One that runs out of steps may have up to 50 meV left. The size correction (after Kumagai and Oba) uses a static permittivity of 14.7 to 17.4 by axis."], "caution": "Some of these results are doubtful; see the notes after them.", "structure": {"cell": {"a": 4.394, "b": 17.381, "c": 7.118}, "sites": [["Ba", "4a", 0, 0.2018, 0], ["Ca", "4a", 0, 0.0287, 0.309], ["Mg", "4a", 0, 0.4066, 0.1412], ["As", "4a", 0, 0.4443, 0.5171], ["P", "4a", 0, 0.1613, 0.5511]], "relaxed_in": "r²SCAN+rVV10", "starting_structure": "a calculated one from the Open Quantum Materials Database"}, "values": {"host_band_gap_eV": 1.31, "stable_charges": [2, 1, 0], "further_charges_may_be_stable": true, "transition_levels": [{"charges": "+2/+1", "above_valence_band_eV": 0.22, "below_conduction_band_eV": 1.09}, {"charges": "+1/0", "above_valence_band_eV": 1.29, "below_conduction_band_eV": 0.02, "kind": "shallow donor"}], "formation_energy_with_fermi_level_at_valence_band_top_eV": {"+3": 0.63, "+2": -0.19, "+1": 0.03, "0": 1.32}, "formation_energy_with_fermi_level_in_mid_gap_eV": 0.68, "growth_for_these_energies": {"favours_the_defect": "most", "chemical_potentials_from_elements_at_0_K_eV": {"P": -2.73}, "in_equilibrium_with": ["solid BaCaMgAs₂ from OQMD", "solid BaCaMgP₂ from OQMD", "solid Ba₂₀As₁₃ from the Materials Project", "solid Ba₂Mg₁₇ from the Materials Project", "solid BaCa₂As₂ (structure by analogy)"]}, "opposite_growth": {"chemical_potentials_from_elements_at_0_K_eV": {"P": -0.64}, "in_equilibrium_with": ["solid BaCaMgP₂ from OQMD", "solid Ba₃P₄ from the Materials Project", "solid CaP from the Materials Project", "solid CaMg₂P₂ (structure by analogy)"], "adds_to_formation_energy_eV": 2.1}, "unpaired_electrons": {"+2": 1, "+1": 0}, "capture_of_a_carrier": {"charge_before": 2, "captures": "electron", "zero_phonon_line_eV": 1.09, "relaxation_energy_eV": 0.33, "mean_phonon_energy_meV": 25, "huang_rhys_factor": 13.2, "classical_barrier_to_nonradiative_capture_eV": 0.44, "emission_peak_if_radiative_eV": 0.76, "emission_width_at_300_K_eV": 0.32}}, "ground_state": {"method": "r²SCAN+rVV10", "program": "our DFT code", "energy_above_hull_meV_per_atom": 4, "magnetic_order": "none"}, "notes_on_the_results": {"notes": ["Aligned by the mean electrostatic potential, HSE06's valence-band top lies 0.21 eV below r²SCAN+rVV10's, and its conduction-band bottom 0.11 eV above r²SCAN+rVV10's, whose gap is 1.00 eV with the supercell's settings. Unless it is said below, a deep level stays put while those edges move, so its depth changes by that edge's shift.", "The level (+1/0) is shallow: no supercell had that charge, and a hydrogen-like model with a calculated band mass of 0.36 free-electron masses binds it by roughly 0.019 eV.", "At a charge of +2, with one unpaired electron, its 2 nearest Mg (at first 2.57 Å away) move about 0.2 Å outwards, and its nearest Ca (at first 2.88 Å away) moves about 0.2 Å outwards. At a charge of +1, its 2 nearest Mg (at first 2.57 Å away) move about 0.05 Å inwards, and its nearest Ca (at first 2.88 Å away) moves about 0.1 Å outwards.", "These energies put the crystal 4 meV per atom above its competing phases of other formulas, which is within the functional's error, so it is taken as level with them, which narrows the chemical potentials' range or fixes them.", "At a charge of +2 the defect can capture an electron from the conduction-band bottom, which frees 1.09 eV. The atoms then move, by 2.5 amu^½ Å in mass-weighted distance, and give 0.33 eV to phonons, so the emission peaks at 0.76 eV. Of that relaxation, 0.12 eV is the correction for the cell's size, mostly for the ions' polarisation beyond it. The motion and its forces are only those within the cell. By the forces that set off that motion, the phonons' mean energy is 25 meV, and so the Huang–Rhys factor is 13. That makes the band 0.21 eV wide at half its height in the cold, and 0.32 eV at 300 K. The two states' parabolas cross 0.44 eV up, which is the classical barrier to capture without light. Any error in HSE06's gap passes into these energies. Stiff modes rule the phonons' mean energy, so the Huang–Rhys factor is a lower bound. In our tests in GaN, this method's emission peaks were 0.15 to 0.9 eV too low.", "No run was made at a charge of 0, so a deeper state there isn't ruled out. No run was made at a negative charge, since the search stops where PBEsol shows no level of the defect's own for more electrons, so such a state isn't ruled out. That near the valence-band top, and at so high a charge, (+2/+1) may not lie in the gap at all, given the error of the correction for the cell's size.", "With the Fermi level less than 0.10 eV above the valence-band top its energy is below zero, so it would form until it had pushed the Fermi level back.", "At a charge of +3, where it isn't stable, the last carriers may be the band's own, which only so small a cell holds near the defect.", "The remaining notes are on the crystal's structure and ground state.", "At its size, the gap in r²SCAN+rVV10 is typically 20 to 40% too narrow, by our tests, and can be under half the real one."]}, "run_times": {"this_property": ["Our DFT code, r²SCAN single point, 2 runs (10 atoms): 15 s (40 k-points) and 27 s (162 k-points) on 4 vCPUs (AMD EPYC).", "Our DFT code, r²SCAN single point with band energies, 2 runs (10 atoms, 40 k-points): 12 s (bands at 8 k-points) and 29 s (bands at 63 k-points) on 4 vCPUs (AMD EPYC).", "Our DFT code, HSE06 single point with band energies (10 atoms, 48 k-points, bands at 2 k-points): 2.2 min on 16 vCPUs (Intel Xeon).", "Our DFT code, r²SCAN single point with band energies (10 atoms, 80 k-points, bands at 4 k-points): 15 s on 4 vCPUs (Intel Xeon).", "Our DFT code, r²SCAN DFPT Γ-point phonons, permittivity and Born charges with their ground state (10 atoms, 120 k-points, further k-points of its own for the field's response): 2.9 min on 16 vCPUs (Intel Xeon).", "pydefect, finite-size charge corrections, 11 runs: 2 to 3 s each on 4 vCPUs, summing to 25 s.", "Its runs, timed or not, include those on the perfect crystal, and any on an element, but not those behind its hull of competing phases."]}}